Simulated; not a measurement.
{"formula": "Au4InP10", "space_group": "R3m", "property": "relaxed structure and formation energy", "method": {"name": "r²SCAN", "program": "our DFT code", "known_error": "On compounds other than oxides and halides in our tests, it missed measured formation enthalpies by 0.06 eV per atom and volumes by 1.6% on average. Its competing phases and elements may have used one too. Put on one zero, their energies agreed within 0.13 meV per atom in nine of ten, but about one magnetic run in fifty ended in another state."}, "notes": ["A learned potential took the relaxation's first steps, and DFT finished it. No distortion of lower symmetry was looked for, except any that an order of spins or orbitals brings, so the crystal may be unstable against one.", "The values with spin–orbit coupling rest on a further run, with no atom moved. All the others leave it out. In our tests on six compounds, our DFT code and VASP differed by 0.01 eV per atom on average in the coupling's effect on the formation energy.", "The hull is built from a list of measured and predicted phases of these elements, in the same method. Most of those were relaxed by a learned potential and then loosely by DFT, which in a few left the potential's cell as it was.", "In our tests the cohesive energies of 22 transition metals missed by 0.4 eV per atom on average, and a compound carries its elements' errors in proportion.", "The states at the Fermi level are averaged over about 0.1 eV.", "A label such as Au1 counts that element's sites, in the structure's order.", "Our list of phases has no other structure of this formula, so none was compared."], "structure": {"cell": {"a": 7.376, "c": 18.516}, "sites": [["Au", "3a", 0, 0, 0], ["Au", "9b", 0.1306, 0.8694, 0.4648], ["In", "3a", 0, 0, 0.5873], ["P", "3a", 0, 0, 0.1287], ["P", "9b", 0.158, 0.842, 0.3304], ["P", "9b", 0.1702, 0.8298, 0.8338], ["P", "9b", 0.1741, 0.8259, 0.9531]], "relaxed_in": "r²SCAN", "before_relaxation": {"source": "a guess, made by putting other elements into another crystal's structure, and relaxing or resizing it with learned potentials", "space_group": "R3m", "cell": {"a": 7.39, "c": 18.39}, "sites": [["Au", "3a", 0, 0, 0], ["Au", "9b", 0.1319, 0.8681, 0.4669], ["In", "3a", 0, 0, 0.5909], ["P", "3a", 0, 0, 0.1306], ["P", "9b", 0.1562, 0.8438, 0.3323], ["P", "9b", 0.1717, 0.8283, 0.8347], ["P", "9b", 0.1758, 0.8242, 0.9537]]}}, "values": {"formation_energy_eV_per_atom": -0.145, "energy_above_hull_meV_per_atom": 18, "cohesive_energy_eV_per_atom": 3.47, "band_gap_eV": 0.0, "states_at_fermi_level_per_eV_per_atom": 0.32, "unenhanced_sommerfeld_coefficient_mJ_per_K2_per_mol_of_atoms": 0.75, "density_g_per_cm3": 6.92, "volume_Å3_per_atom": 19.38, "magnetic_order": "none", "formation_energy_with_spin_orbit_eV_per_atom": -0.157, "band_gap_with_spin_orbit_eV": 0.0, "states_at_fermi_level_with_spin_orbit_per_eV_per_atom": 0.28, "dimensions_of_bonding": 3, "is_polar": true, "nearest_neighbours_Å": {"P–P": 2.18, "Au–P": 2.38, "In–P": 2.65}, "neighbours": {"Au1": "4 P (1 at 2.38 and 3 at 2.39 Å) [AuP₄ tetrahedron]", "Au2": "3 P (2 at 2.50 and 1 at 2.51 Å), 1 In at 2.81 Å and 2 Au at 2.89 Å", "In": "3 P at 2.65 Å and 3 Au at 2.81 Å", "P1 and P4": "3 P at 2.18 to 2.21 Å and 1 Au at 2.38 to 2.39 Å", "P2": "2 P at 2.18 Å (108° apart), 1 Au at 2.51 Å and 1 In at 2.65 Å", "P3": "2 P at 2.20 and 2.21 Å (108° apart) and 2 Au at 2.50 Å"}, "lowest_mixture_of_other_formulas": [{"formula": "Au2P3", "space_group": "C2/m", "share_of_atoms": 0.608, "formation_energy_eV_per_atom": -0.166, "structure_is_from": "the Materials Project"}, {"formula": "AuP10", "space_group": "P-1", "share_of_atoms": 0.259, "formation_energy_eV_per_atom": -0.045, "structure_is_by_analogy": true}, {"formula": "InP", "space_group": "F-43m", "share_of_atoms": 0.133, "formation_energy_eV_per_atom": -0.378, "structure_is_from": "the Materials Project"}], "energy_above_that_mixture_meV_per_atom": 18}, "notes_on_the_results": {"notes": ["Through its 4 P, Au1 shares no corner. Through its 3 P, Au2 shares corners with 2 Au (Au–P–Au 128°) and 1 In. Through its 3 P, In shares corners with 3 Au.", "The formation energy is relative to fcc Au, tetragonal In and black P (measured enthalpies usually start from red P or else from white P, which lies higher).", "The relaxed crystal is itself among the listed phases, one built by analogy with a form of Cu₄SnP₁₀.", "No moments survive from a start with parallel spins."]}, "run_times": {"relaxation_and_ground_state": ["The learned potential PET-MAD, first guess at the structure, which DFT may not use (15 atoms): 11 s on 4 vCPUs (Intel Xeon).", "Our DFT code, r²SCAN single point, 3 runs (15 atoms): from 13 s (5×5×5 k-mesh, light settings) to 29 s (5×5×5 k-mesh, spin-polarised, light settings) on 4 vCPUs (AMD EPYC), summing to 58 s.", "Our DFT code, r²SCAN single point (15 atoms, 7×7×7 k-mesh): 13 s on 16 vCPUs (AMD EPYC).", "Our DFT code, r²SCAN relaxation (15 atoms, 5×5×5 k-mesh, 6 steps): 10 s on 16 vCPUs (AMD EPYC).", "Our DFT code, r²SCAN single point with band energies (15 atoms, 196 k-points, bands at 101 k-points): 19 s on 16 vCPUs (AMD EPYC).", "Our DFT code, r²SCAN single point with density of states (15 atoms, 4×4×4 k-mesh, 8×8×8 k-mesh for the density of states): 15 s on 16 vCPUs (AMD EPYC).", "Our DFT code, r²SCAN+SOC single point with density of states (15 atoms, 4×4×4 k-mesh, 8×8×8 k-mesh for the density of states): 40 s on 16 vCPUs (AMD EPYC).", "Together these used 30 vCPU-minutes."]}}